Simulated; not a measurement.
{"material": "amorphous Sn₆₄Ga₂₇Zn₉ oxide", "nominal_atomic_percent": {"Ga": 9.73, "O": 63.96, "Sn": 23.06, "Zn": 3.24}, "how_its_cells_were_made": "The learned potential PET-MAD-S 1.6 cooled 6 melts of about 101 atoms (starting temperature 3300 to 3800 K) at 73 to 84 K/ps, with its pressure corrected to DFT's, to 45% of their starting temperature, and then to 300 K in a few ps. VASP, in r²SCAN+rVV10 without spin, then relaxed each glass's atoms and volume at 0 K. Springs kept the hot anions from pairing. So fast a quench leaves more disorder than a real glass has, and the composition may really crystallise or unmix.", "cell": "Number 5 of 6. One cell's values scatter about the glass's.", "atoms_in_the_cell": {"Ga": 10, "O": 66, "Sn": 24, "Zn": 3}, "structure": {"method": "A learned potential's quench, last relaxed in r²SCAN+rVV10 by our DFT code.", "cubic_cell_side_angstrom": 10.812, "positions_angstrom": {"Ga": [[8.44, 3.56, 3.14], [6.77, 1.71, 7.08], [4.11, 0.39, 8.48], [3.96, 3.27, 6.2], [5.82, 1.74, 4.2], [2.99, 5.3, 1.23], [8.97, 3.6, 5.83], [6.1, 4.6, 2.34], [1.86, 1.42, 6.87], [7.7, 4.68, 8.32]], "O": [[4.46, 4.11, 1.85], [6.83, 4.11, 9.77], [2.64, 6.97, 7.51], [5.07, 9.76, 7.62], [9.61, 0.1, 2.54], [8.01, 4.91, 4.96], [4.1, 5.19, 5.57], [3.82, 6.97, 1.37], [7.16, 8.63, 6.47], [2.19, 9.28, 1.42], [5.98, 2.2, 0.46], [2.37, 4.63, 3.15], [5.75, 1.56, 8.58], [3.95, 4.8, 10.42], [10.4, 9.91, 7.95], [4.17, 2.52, 4.36], [6.28, 7.58, 0.82], [6.39, 0.66, 5.57], [0.13, 7.51, 2.74], [7.86, 4.91, 1.87], [5.86, 5.99, 3.59], [8.98, 2.43, 1.6], [4.6, 7.33, 9.32], [0.72, 2.08, 8.31], [1.6, 4.66, 8.99], [10.26, 4.53, 3.05], [0.98, 2.27, 3.34], [8.41, 8.16, 2.3], [9.17, 10.09, 4.8], [9.83, 7.77, 5.83], [8.2, 0.38, 7.29], [8.91, 1.45, 9.81], [5.01, 7.62, 6.12], [7.57, 10.31, 0.81], [3.65, 0.96, 2.04], [0.54, 1.45, 0.5], [4.61, 10.3, 10.22], [2.07, 3.21, 5.89], [6.65, 5.92, 7.4], [6.49, 0.57, 2.87], [4.0, 10.6, 4.68], [4.32, 4.11, 7.97], [3.57, 8.01, 3.81], [6.65, 3.18, 3.39], [10.51, 3.88, 10.61], [7.68, 8.3, 9.11], [0.17, 1.04, 6.14], [1.34, 6.36, 4.99], [1.37, 6.18, 0.52], [4.71, 9.45, 1.83], [3.67, 1.54, 6.96], [1.09, 10.12, 3.84], [2.01, 8.38, 9.95], [6.38, 8.86, 3.95], [9.67, 6.85, 0.32], [2.05, 3.48, 1.01], [2.3, 10.59, 8.08], [8.29, 2.97, 7.43], [5.96, 3.25, 6.09], [0.17, 7.25, 8.43], [10.04, 9.39, 0.14], [3.34, 1.95, 9.74], [9.13, 2.34, 4.47], [1.81, 8.71, 5.98], [9.34, 5.33, 8.45], [10.52, 4.49, 6.06]], "Sn": [[3.05, 9.99, 3.09], [5.34, 7.66, 2.63], [6.12, 5.27, 5.53], [8.92, 9.36, 6.72], [5.0, 3.13, 9.69], [6.04, 7.93, 8.03], [0.47, 8.24, 4.53], [5.55, 0.36, 1.04], [3.16, 2.78, 2.7], [10.53, 0.81, 4.21], [7.91, 9.9, 3.12], [1.56, 2.8, 9.95], [10.8, 5.71, 9.79], [0.1, 3.17, 1.64], [5.44, 9.64, 5.62], [8.08, 8.29, 0.25], [1.04, 4.38, 4.6], [3.17, 7.03, 5.56], [3.38, 5.67, 8.75], [3.82, 8.54, 0.06], [9.56, 0.47, 0.59], [1.44, 8.78, 8.02], [0.67, 8.11, 0.85], [9.83, 1.15, 8.04]], "Zn": [[9.26, 6.32, 2.3], [7.87, 2.95, 0.07], [10.29, 6.21, 6.91]]}}, "density": {"method": "The volume that VASP's r²SCAN+rVV10 gave after the learned potential's quench.", "known_error": "It was 4% from the measured density (root mean square) in 45 oxide glasses and dense films.", "g_per_cm3": 6.3}, "thermal_conductivity": {"method": "Calculated by the harmonic theory of Allen and Feldman, in r²SCAN+rVV10 without spin, by our plane-wave PAW DFT code. That relaxed the cell's atoms again at its volume, to 0.003 eV/Å, and found its force constants by perturbation theory, at 500 eV and Γ. They were interpolated to 4×4×4 wavevectors, with the long-ranged forces of the Born charges. A mode's diffusivity sums its couplings to the others by the heat flux, and we gave that sum's delta function a Gaussian's standard deviation of 1.1 meV, which is four spacings of the lower half of the modes. The modes have Bose–Einstein statistics, and the structure is frozen at every temperature. Anharmonicity, the long free paths of sound waves, any electrons' heat and a film's interfaces are left out.", "known_error": "It usually reads low, and it failed its check on films. For about 55 bulk oxide glasses at room temperature, it gave a median 0.8 of the measured value, and 0.65 to 1.1 for eight in ten. About a quarter of those were measured as diffusivities, which we multiplied by our own heat capacities. For 19 oxide and nitride films the median was 0.8 too, but that range was 0.5 to 1.6, and it predicted the changes between one laboratory's films no better than assuming none. In–Zn and In–Ga–Zn oxides read 0.45 to 0.75, and no oxide of Hf or Zr could be checked. Other temperatures are nearly unchecked, and the cold values can be much lower still, as Si₃N₄'s was at 100 K.", "at_300_k_w_per_m_k": 0.85, "along_x_y_and_z_at_300_k_w_per_m_k": [0.839, 0.842, 0.869], "by_temperature_w_per_m_k": {"100 K": 0.447, "150 K": 0.605, "200 K": 0.716, "250 K": 0.795, "300 K": 0.85, "400 K": 0.919, "500 K": 0.957, "600 K": 0.98}}, "dielectric_response": {"method": "Perturbation theory in r²SCAN+rVV10 by our DFT code, on a shifted 2×2×2 mesh, with the ions' part from the harmonic modes at Γ. One soft mode can dominate that part in a cell.", "known_error": "These weren't themselves checked against measurements. In 356 oxide cells both constants were a median 2% above those of a method in VASP, whose static constant erred by about 25% against measured oxides. That one was 1.6 to 1.8 times too high for five of nine films with much La or Zr, and only 0.4 to 0.6 of the four highest measured constants, those of Nb₂O₅, SrTa₂O₆, LaLuO₃ and a bismuth borate.", "electronic_dielectric_constant": 4.17, "static_dielectric_constant": 15.4, "mean_born_charges_e": {"Ga": 3.16, "O": -2.07, "Sn": 4.09, "Zn": 2.29}}, "run_times": ["r²SCAN+rVV10 relaxation, perturbation theory with a field and Allen–Feldman sums in our DFT code (103 atoms): 857 s on 16 vCPUs (AMD EPYC)."]}